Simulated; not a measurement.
{"formula": "Pb2VO(SeO3)3", "space_group": "P2_1/c", "property": "orbital make-up of the electronic states", "method": {"name": "r²SCAN+U (U = 1 eV on V), with Löwdin's projections of the states", "program": "our DFT code", "known_error": "In our tests on eleven compounds of Cr to Ni, VASP's U, which acts on other orbitals than our DFT code's, gave the d states 1 to 9 points more of the valence edge, in one made the lowest empty state another band's, and moved the d states' centre up by up to 0.4 eV and the anion's p down by up to 0.6 in the five where those were compared, while another choice of orbitals often changes a share by 10 to 60% of itself."}, "notes": ["Our DFT code projects the states on free atoms' orbitals, made orthogonal by Löwdin's method, and our own script averages over energy, so counts and shares are approximate.", "A shell's centre is the mean energy of the middle 80% of its filled states, over all its element's atoms, and its marks are the means around their 10% and 90% points. Its count includes its share of the bonds, so a formally empty shell has one too.", "What a shell has below the lowest energy that is counted, as in the 2s bands of N, O and F, is left out, so its count can be short.", "Energies are from the valence-band top, and states are counted down to −12 eV, or −17 for Pb 6s. A shell may have gaps between its marks, so its centre is a mean and needn't be a level. Weight in a distant band can pull a mark far out, and the centre too.", "The U lowers the filled states of the shell that it acts on and raises the empty ones, so these figures depend on its size.", "The shares of the highest filled and the lowest empty state are means over any states that are degenerate with them. Those within 0.3 eV can differ, since a flatter band nearby can outweigh that state.", "The rest of the states lies in shells that aren't named, such as most elements' outer s, or in no orbital, as between the atoms. Most metals' empty p shells aren't projected on, so their neighbours' counts and shares take in part of that weight.", "These states are calculated without spin–orbit coupling, which would split Pb 6p and Se 4p.", "The remaining notes are on the crystal's structure and ground state.", "r²SCAN+U can choose the wrong magnetic order, or give one to a crystal that really has none.", "A U can give moments to a compound with one d electron that really has none, as it does the metal SrVO₃, and VO₂, whose ions really pair."], "caution": "The crystal's structure or ground state is in some doubt; see the notes after the results.", "structure": {"cell": {"a": 5.195, "b": 16.151, "c": 12.417, "beta": 113.81}, "sites": [["Pb", "4e", 0.0663, 0.0078, 0.3164], ["Pb", "4e", 0.2977, 0.5876, 0.562], ["V", "4e", 0.3199, 0.6936, 0.0634], ["Se", "4e", 0.0365, 0.2089, 0.7906], ["Se", "4e", 0.3137, 0.1474, 0.5847], ["Se", "4e", 0.4018, 0.1259, 0.1557], ["O", "4e", 0.0069, 0.1147, 0.4692], ["O", "4e", 0.011, 0.1105, 0.8371], ["O", "4e", 0.1384, 0.7334, 0.4728], ["O", "4e", 0.1438, 0.0519, 0.095], ["O", "4e", 0.2517, 0.7461, 0.2007], ["O", "4e", 0.3174, 0.2428, 0.9102], ["O", "4e", 0.3197, 0.5706, 0.3445], ["O", "4e", 0.3556, 0.0719, 0.6839], ["O", "4e", 0.4327, 0.1176, 0.2976], ["O", "4e", 0.4317, 0.617, 0.9644]], "relaxed_in": "r²SCAN+U (U = 1 eV on V)", "starting_structure": "a calculated one from the Materials Project"}, "values": {"filled_shells": {"Pb 6s": {"electrons_per_atom": 1.9, "centre_eV": -6.09, "lower_mark_eV": -8.1, "upper_mark_eV": -1.4}, "Pb 6p": {"electrons_per_atom": 0.9, "centre_eV": -3.94, "lower_mark_eV": -7.0, "upper_mark_eV": -1.7}, "V 3d": {"electrons_per_atom": 3.0, "centre_eV": -3.07, "lower_mark_eV": -6.4, "upper_mark_eV": -0.2}, "Se 4p": {"electrons_per_atom": 2.1, "centre_eV": -5.7, "lower_mark_eV": -7.4, "upper_mark_eV": -2.1}, "O 2p": {"electrons_per_atom": 4.8, "centre_eV": -3.63, "lower_mark_eV": -7.0, "upper_mark_eV": -1.6}}, "shares_within_0.3_eV_of_the_valence_band_top_percent": {"V 3d": 68, "O 2p": 26, "Se 4p": 3, "Pb 6p": 1, "the rest": 2}, "shares_within_0.3_eV_of_the_conduction_band_bottom_percent": {"V 3d": 67, "O 2p": 23, "Se 4p": 3, "Pb 6p": 3, "the rest": 3}, "shares_of_the_highest_filled_state_percent": {"V 3d": 62, "O 2p": 32, "Se 4p": 3, "Pb 6s": 1, "the rest": 2}, "shares_of_the_lowest_empty_state_percent": {"V 3d": 66, "O 2p": 19, "Se 4p": 6, "Pb 6p": 5, "the rest": 4}, "other_spins_edge_below_the_valence_band_top_eV": 0.76, "other_spins_edge_above_the_conduction_band_bottom_eV": 0.67, "top_and_bottom_have_opposite_spins": false}, "ground_state": {"method": "r²SCAN+U", "program": "our DFT code", "energy_above_hull_meV_per_atom": 0, "magnetic_order": "ferromagnetic", "kind_of_order_is_decided_in_this_method": false}, "notes_on_the_results": {"notes": ["The remaining notes are on the crystal's structure and ground state.", "The magnetic order is undecided, since the lowest states are too close to rank with confidence.", "The gap depends on the order: in r²SCAN+U and on the same k-points, another state, with opposed spins and no net moment, has a gap that is 0.05 eV wider.", "The electrons with a U may settle in several states, and this is the lowest that a search found in this cell."]}, "run_times": {"this_property": ["Our DFT code, r²SCAN+U single point with density of states (64 atoms, 45 k-points, 220-point k-mesh for the density of states, spin-polarised): 18 min on 16 vCPUs (Intel Xeon)."]}}